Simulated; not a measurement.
{"formula": "Mg2IrGa", "space_group": "P6_3/mmc", "property": "relaxed structure and formation energy", "method": {"name": "r²SCAN", "program": "dft", "known_error": "On alloys and other crystals with few anions or none in our tests, it missed measured formation enthalpies by 0.05 eV per atom and volumes by 1.5% on average. Its competing phases and elements may have used one too. Put on one zero, their energies agreed within 0.13 meV per atom in nine of ten, but about one magnetic run in fifty ended in another state."}, "notes": ["A learned potential took the relaxation's first steps, and DFT finished it. No distortion of lower symmetry was looked for, except any that an order of spins or orbitals brings, so the crystal may be unstable against one.", "The values with spin–orbit coupling rest on a further run, with no atom moved. All the others leave it out.", "The hull is built from a list of measured and predicted phases of these elements, in the same method. Most of those were relaxed by a learned potential and then loosely by DFT, which in a few left the potential's cell as it was.", "In our tests the cohesive energies of 22 transition metals missed by 0.4 eV per atom on average, and a compound carries its elements' errors in proportion.", "The states at the Fermi level are averaged over about 0.1 eV.", "The formation energy is relative to hcp Mg, fcc Ir and α-Ga.", "Our list of phases has no other structure of this formula, so none was compared."], "values": {"formation_energy_eV_per_atom": -0.508, "energy_above_hull_meV_per_atom": 0, "cohesive_energy_eV_per_atom": 3.85, "band_gap_eV": 0.0, "states_at_fermi_level_per_eV_per_atom": 0.52, "unenhanced_sommerfeld_coefficient_mJ_per_K2_per_mol_of_atoms": 1.21, "density_g_per_cm3": 7.42, "volume_Å3_per_atom": 17.37, "magnetic_order": "none", "formation_energy_with_spin_orbit_eV_per_atom": -0.503, "band_gap_with_spin_orbit_eV": 0.0, "states_at_fermi_level_with_spin_orbit_per_eV_per_atom": 0.44, "dimensions_of_bonding": 3, "is_polar": false, "nearest_neighbours_Å": {"Ir–Ga": 2.5, "Mg–Ir": 2.84}, "neighbours": {"Mg": "4 Ir (1 at 2.84 and 3 at 2.88 Å), 4 Mg (1 at 2.86 and 3 at 2.87 Å) and 3 Ga at 2.88 Å", "Ir": "3 Ga at 2.50 Å and 8 Mg (2 at 2.84 and 6 at 2.88 Å)", "Ga": "3 Ir at 2.50 Å and 6 Mg at 2.88 Å"}, "lowest_mixture_of_other_formulas": [{"formula": "Mg3Ir2Ga3", "space_group": "P3m1", "share_of_atoms": 0.667, "formation_energy_eV_per_atom": -0.528, "structure_is_from": "our own calculations"}, {"formula": "Mg3Ir", "space_group": "P6_3cm", "share_of_atoms": 0.333, "formation_energy_eV_per_atom": -0.35, "structure_is_from": "the Materials Project"}], "energy_above_that_mixture_meV_per_atom": -39}, "structure": {"cell": {"a": 4.336, "c": 8.536}, "sites": [["Mg", "4f", "1/3", "2/3", 0.5823], ["Ir", "2c", "1/3", "2/3", 0.25], ["Ga", "2b", 0, 0, 0.25]], "relaxed_in": "r²SCAN", "before_relaxation": {"source": "a calculated one from the Alexandria database", "space_group": "P6_3/mmc", "cell": {"a": 4.391, "c": 8.517}, "sites": [["Mg", "4f", "1/3", "2/3", 0.5813], ["Ir", "2c", "1/3", "2/3", 0.25], ["Ga", "2b", 0, 0, 0.25]]}}, "notes_on_the_results": {"notes": ["The relaxed crystal is itself among the listed phases, one from Alexandria.", "No lower state came from starting with parallel or opposed spins."]}, "run_times": {"relaxation_and_ground_state": ["The learned potential PET-MAD, first guess at the structure, which DFT may not use (8 atoms): 16 s on 4 vCPUs (AMD EPYC).", "r²SCAN single point, 7 runs: from 8 s (8 atoms, 256 k-points, light settings) to 20 s (8 atoms, 256 k-points, spin-polarised, light settings) on 4 vCPUs (AMD EPYC), summing to 93 s.", "r²SCAN single point, 2 runs (16 atoms, 128 k-points, spin-polarised, light settings): 9 to 10 s each on 16 vCPUs (AMD EPYC).", "r²SCAN relaxation (8 atoms, 405 k-points, 5 steps): 14 s on 4 vCPUs (AMD EPYC).", "r²SCAN relaxation (8 atoms, 864 k-points, 4 steps): 13 s on 16 vCPUs (AMD EPYC).", "r²SCAN single point with band energies (8 atoms, 405 k-points, bands at 147 k-points): 20 s on 4 vCPUs (AMD EPYC).", "r²SCAN single point with density of states (8 atoms, 196 k-points, 1,568-point k-mesh for the density of states): 15 s on 4 vCPUs (AMD EPYC).", "r²SCAN+SOC single point with density of states (8 atoms, 196 k-points, 1,568-point k-mesh for the density of states): 17 s on 16 vCPUs (AMD EPYC).", "Together these used 24 vCPU-minutes."]}}